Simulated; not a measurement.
{"formula": "Cs3Er2Br9", "space_group": "R-3c", "property": "phonon spectrum", "method": {"name": "harmonic phonons by finite displacements in r²SCAN+rVV10", "program": "Our DFT code for the forces and phonopy 4.13 for the interpolation, with our own scripts for the force constants and sums", "known_error": "In our tests of r²SCAN on insulators without moments, the highest optical frequency at Γ, without any longitudinal shift, was typically 1.3% from the measured one (91 crystals) and the entropy at 298 K 1.2% (62), with nine in ten within about 6 and 4%, but one soft polar mode was 30% too low."}, "notes": ["The force constants are from frozen waves at 4 distinct wavevectors, on a superlattice that is at least 20 Å across.", "The LO–TO splitting is from Born charges and ε∞ found by perturbation theory in our DFT code with r²SCAN.", "The optical frequencies at Γ are without the shift of the longitudinal modes.", "The sums over the modes are given whether or not the crystal survives to each temperature, and leave out anharmonicity and thermal expansion.", "The sums also lack the part of the 4f electrons that are held in the core.", "An instability between the calculated wavevectors could be missed, as could a weak one to a uniform strain.", "The Debye temperature is that of a Debye spectrum with the same mean frequency, and can lie far from the usual one, which rests on the sound waves.", "The dispersion's lines are in the reciprocal axes of the conventional cell, and run from Γ up to the wave that doubles the primitive cell. A point with * is interpolated, which is least sure for the lowest branches, and can make a real mode imaginary. At ζ = 0 the longitudinal modes have their shift for that direction.", "Wavevectors q are in the reciprocal axes of the conventional cell.", "Our tests of these vibrations against measurement had no crystal with a partly filled 4f shell in the core.", "The remaining notes are on the crystal's structure and ground state.", "Er is calculated as trivalent, with its 4f electrons held in the core, so their moment and levels are left out. Its PAW file is pslibrary's, regenerated with an added f projector that was set by agreement with VASP.", "The gap in r²SCAN+rVV10 is usually too narrow, but the 4f levels that are left out, above all Pr's and Tb's, can really lie inside a wide gap, and make the real one narrower still."], "caution": "The crystal's structure or ground state is in some doubt; see the notes after the results.", "values": {"has_imaginary_modes": false, "highest_frequency_cm-1": 210, "optical_frequencies_at_gamma_cm-1": [26, 30, 34, 34, 39, 39, 39, 39, 39, 40, 43, 43, 44, 45, 45, 46, 48, 48, 49, 50, 50, 50, 50, 52, 53, 53, 54, 57, 57, 57, 59, 59, 60, 60, 60, 60, 65, 65, 68, 68, 69, 72, 72, 74, 74, 76, 76, 76, 78, 78, 85, 93, 93, 95, 95, 95, 95, 118, 118, 118, 118, 136, 136, 138, 138, 141, 145, 163, 165, 178, 180, 184, 184, 189, 189, 194, 194, 194, 197, 197, 199], "highest_longitudinal_frequency_at_gamma_cm-1": 210, "frequencies_at_zone_boundary_cm-1": {"q = (0, 1/2, 1)": [20, 26, 27, 27, 28, 31, 32, 34, 38, 38, 40, 40, 41, 42, 43, 43, 44, 44, 46, 46, 47, 48, 48, 48, 50, 50, 51, 52, 54, 55, 55, 57, 57, 58, 59, 60, 60, 61, 63, 65, 67, 68, 69, 71, 71, 72, 74, 76, 76, 77, 77, 78, 80, 86, 88, 93, 95, 95, 96, 96, 117, 118, 118, 118, 135, 136, 138, 141, 143, 151, 163, 163, 181, 181, 183, 185, 186, 191, 191, 192, 196, 198, 198, 210], "q = (1/2, 0, 1/2)": [21, 21, 22, 22, 33, 33, 34, 34, 36, 36, 40, 40, 42, 42, 43, 43, 44, 44, 44, 44, 46, 46, 47, 47, 51, 51, 53, 53, 54, 54, 56, 56, 59, 59, 61, 61, 63, 63, 65, 65, 66, 66, 68, 68, 71, 71, 74, 74, 76, 76, 79, 79, 82, 82, 92, 92, 95, 95, 96, 96, 118, 118, 118, 118, 137, 137, 138, 138, 146, 146, 164, 164, 180, 180, 184, 184, 189, 189, 192, 192, 196, 196, 206, 206], "q = (0, 0, 3/2)": [28, 28, 28, 28, 28, 28, 36, 36, 36, 36, 38, 38, 41, 41, 41, 41, 45, 45, 46, 46, 46, 46, 47, 47, 51, 51, 53, 53, 53, 53, 56, 56, 56, 56, 57, 57, 66, 66, 66, 66, 66, 66, 68, 68, 73, 73, 73, 73, 77, 77, 77, 77, 81, 81, 91, 91, 95, 95, 95, 95, 117, 117, 117, 117, 138, 138, 138, 138, 147, 147, 163, 163, 184, 184, 184, 184, 184, 184, 196, 196, 200, 200, 200, 200]}, "dispersion_cm-1": {"(ζ, 0, 0)": {"ζ = 0": [0, 0, 0, 26, 30, 33, 33, 39, 39, 39, 39, 39, 40, 43, 43, 44, 45, 45, 46, 48, 48, 49, 50, 50, 50, 51, 52, 53, 53, 57, 57, 57, 58, 59, 59, 60, 60, 60, 65, 65, 65, 68, 68, 69, 72, 72, 74, 74, 76, 76, 76, 78, 81, 85, 93, 93, 95, 95, 95, 97, 118, 118, 118, 118, 136, 136, 139, 140, 141, 145, 163, 165, 178, 180, 184, 184, 189, 192, 194, 194, 197, 197, 199, 210], "ζ = 3/4*": [19, 22, 24, 29, 32, 33, 34, 36, 36, 37, 38, 40, 41, 41, 42, 42, 43, 43, 45, 46, 46, 47, 49, 49, 50, 50, 52, 53, 53, 54, 56, 56, 57, 57, 58, 60, 62, 62, 63, 65, 68, 68, 69, 70, 72, 72, 73, 73, 76, 76, 78, 78, 79, 86, 88, 94, 94, 95, 95, 96, 117, 118, 118, 118, 136, 137, 138, 139, 143, 152, 163, 164, 180, 182, 183, 185, 186, 190, 192, 194, 196, 199, 200, 207], "ζ = 3/2": [20, 26, 27, 27, 28, 31, 32, 34, 38, 38, 40, 40, 41, 42, 43, 43, 44, 44, 46, 46, 47, 48, 48, 48, 50, 50, 51, 52, 54, 55, 55, 57, 57, 58, 59, 60, 60, 61, 63, 65, 67, 68, 69, 71, 71, 72, 74, 76, 76, 77, 77, 78, 80, 86, 88, 93, 95, 95, 96, 96, 117, 118, 118, 118, 135, 136, 138, 141, 143, 151, 163, 163, 181, 181, 183, 185, 186, 191, 191, 192, 196, 198, 198, 210]}, "(ζ, ζ, 0)": {"ζ = 0": [0, 0, 0, 26, 30, 33, 33, 39, 39, 39, 39, 39, 40, 43, 43, 44, 45, 45, 46, 48, 48, 49, 50, 50, 50, 51, 52, 53, 53, 57, 57, 57, 58, 59, 59, 60, 60, 60, 65, 65, 65, 68, 68, 69, 72, 72, 74, 74, 76, 76, 76, 78, 81, 85, 93, 93, 95, 95, 95, 97, 118, 118, 118, 118, 136, 136, 139, 140, 141, 145, 163, 165, 178, 180, 184, 184, 189, 192, 194, 194, 197, 197, 199, 210], "ζ = 1/3*": [16, 21, 26, 28, 29, 34, 34, 34, 36, 38, 39, 39, 40, 42, 43, 44, 44, 44, 45, 45, 46, 47, 47, 50, 50, 52, 52, 53, 54, 55, 56, 56, 57, 57, 60, 61, 62, 63, 63, 64, 66, 67, 68, 70, 72, 72, 74, 74, 76, 76, 77, 79, 80, 86, 89, 93, 95, 95, 96, 97, 117, 118, 118, 118, 135, 136, 138, 140, 143, 149, 163, 164, 179, 181, 185, 185, 186, 188, 191, 192, 197, 198, 200, 210], "ζ = 1/2": [20, 26, 27, 27, 28, 31, 32, 34, 38, 38, 40, 40, 41, 42, 43, 43, 44, 44, 46, 46, 47, 48, 48, 48, 50, 50, 51, 52, 54, 55, 55, 57, 57, 58, 59, 60, 60, 61, 63, 65, 67, 68, 69, 71, 71, 72, 74, 76, 76, 77, 77, 78, 80, 86, 88, 93, 95, 95, 96, 96, 117, 118, 118, 118, 135, 136, 138, 141, 143, 151, 163, 163, 181, 181, 183, 185, 186, 191, 191, 192, 196, 198, 198, 210]}, "(0, 0, ζ)": {"ζ = 0": [0, 0, 0, 26, 30, 33, 33, 39, 39, 39, 39, 39, 40, 43, 43, 44, 45, 45, 48, 48, 48, 49, 50, 50, 50, 50, 52, 53, 53, 55, 57, 57, 57, 59, 59, 60, 60, 60, 60, 65, 65, 68, 68, 72, 72, 74, 74, 76, 76, 76, 78, 78, 78, 85, 93, 93, 95, 95, 95, 95, 118, 118, 118, 118, 136, 136, 139, 139, 145, 156, 163, 165, 180, 184, 184, 189, 189, 193, 194, 194, 194, 197, 197, 199], "ζ = 3/4*": [15, 15, 22, 28, 34, 35, 35, 36, 36, 36, 38, 38, 41, 41, 42, 43, 43, 43, 45, 47, 47, 48, 49, 49, 51, 51, 51, 53, 53, 55, 55, 55, 57, 57, 58, 58, 63, 64, 64, 67, 68, 68, 68, 70, 72, 72, 74, 74, 76, 76, 78, 79, 79, 85, 90, 94, 94, 94, 95, 95, 118, 118, 118, 118, 136, 136, 138, 138, 142, 155, 163, 164, 180, 183, 183, 188, 188, 189, 193, 193, 195, 198, 202, 202], "ζ = 3/2": [28, 28, 28, 28, 28, 28, 36, 36, 36, 36, 38, 38, 41, 41, 41, 41, 45, 45, 46, 46, 46, 46, 47, 47, 51, 51, 53, 53, 53, 53, 56, 56, 56, 56, 57, 57, 66, 66, 66, 66, 66, 66, 68, 68, 73, 73, 73, 73, 77, 77, 77, 77, 81, 81, 91, 91, 95, 95, 95, 95, 117, 117, 117, 117, 138, 138, 138, 138, 147, 147, 163, 163, 184, 184, 184, 184, 184, 184, 196, 196, 200, 200, 200, 200]}}, "density_of_states": {"bin_width_cm-1": 20, "percent_of_modes": [1, 13, 28, 21, 9, 5, 4, 3, 3, 12, 2]}, "mean_frequency_cm-1": 88, "mean_frequency_by_element_cm-1": {"Cs": 47, "Er": 110, "Br": 96}, "debye_temperature_of_the_mean_frequency_K": 168, "widest_gap_cm-1": 20, "branch_groups": [{"branches": 60, "range_cm-1": [0, 97], "kinetic_energy_percent": {"Br": 58, "Cs": 30, "Er": 12}}, {"branches": 4, "range_cm-1": [117, 118], "kinetic_energy_percent": {"Br": 98}}, {"branches": 6, "range_cm-1": [135, 156], "kinetic_energy_percent": {"Br": 86, "Er": 14}}, {"branches": 2, "range_cm-1": [163, 165], "kinetic_energy_percent": {"Br": 90, "Er": 10}}, {"branches": 12, "range_cm-1": [178, 210], "kinetic_energy_percent": {"Br": 68, "Er": 32}}], "zero_point_energy_meV_per_atom": 16.3, "vibrational_free_energy_meV_per_atom": {"50 K": 14, "100 K": 4, "200 K": -32, "298 K": -80, "600 K": -270, "1000 K": -582}, "vibrational_entropy_J_per_K_mol_atoms": {"50 K": 12.7, "100 K": 25.7, "200 K": 41.5, "298 K": 51.2, "600 K": 68.4, "1000 K": 81.1}, "isochoric_heat_capacity_J_per_K_mol_atoms": {"50 K": 15.7, "100 K": 21.3, "200 K": 23.9, "298 K": 24.4, "600 K": 24.8, "1000 K": 24.9}, "isochoric_specific_heat_at_298_K_J_per_g_K": 0.236, "mean_on_site_force_constant_N_per_m": {"Cs": 18, "Er": 160, "Br": 57}, "rms_displacement_along_one_axis_at_298_K_Å": {"Cs": 0.181, "Er": 0.134, "Br": 0.168}, "rms_displacement_along_one_axis_at_0_K_Å": {"Cs": 0.054, "Er": 0.039, "Br": 0.055}, "rms_displacement_by_axis_at_298_K_Å": {"Cs": {"c": 0.188, "perpendicular to c": 0.178}, "Er": {"c": 0.142, "perpendicular to c": 0.129}, "Br": {"c": 0.173, "perpendicular to c": 0.165}}}, "structure": {"cell": {"a": 13.442, "c": 19.081}, "sites": [["Cs", "18e", 0.3384, 0, 0.25], ["Er", "12c", 0, 0, 0.1501], ["Br", "18e", 0.8413, 0, 0.25], ["Br", "36f", 0.0058, 0.1786, 0.415]], "relaxed_in": "r²SCAN+rVV10", "starting_structure": "a measured one from the Crystallography Open Database"}, "ground_state": {"method": "r²SCAN+rVV10", "program": "our DFT code", "energy_above_hull_meV_per_atom": 0, "magnetic_order_without_4f_moments": "none"}, "notes_on_the_results": {"notes": ["The zone's boundary is listed only where a wave doubles the cell. The softest mode there has 61% of its kinetic energy on Br and 32% on Er, and moves the atoms mostly along c.", "The remaining notes are on the crystal's structure and ground state.", "Learned potentials relaxed some other structures of this formula and put them higher, and DFT didn't calculate them, so one may still be lower."]}, "run_times": {"this_property": ["Our DFT code, r²SCAN+rVV10 single point (28 atoms, 16 k-points): 44 s on 4 vCPUs (AMD EPYC).", "Our DFT code, r²SCAN+rVV10 single point, 68 runs: from 18 s (28 atoms, 16 k-points) to 65 s (56 atoms, 2×2×2 k-mesh) on 16 vCPUs (AMD EPYC), summing to 50 min.", "Our DFT code, r²SCAN DFPT permittivity and Born charges with their ground state (28 atoms, 3×3×3 k-mesh): 4.5 min on 16 vCPUs (AMD EPYC).", "phonopy, phonon spectrum and thermal properties from given force constants (28 atoms): 3 s on 4 vCPUs (AMD EPYC).", "phonopy, phonon density of states from given force constants (28 atoms): 3 s on 4 vCPUs (AMD EPYC).", "phonopy, phonon dispersion from given force constants (28 atoms): 2 s on 4 vCPUs (AMD EPYC).", "Together these used 15 vCPU-hours."]}}